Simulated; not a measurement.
{"step": "Cu(acac)2* → Cu(acac)* + acac*", "abbreviations": {"acac": "acetylacetonate, C5H7O2"}, "face": "θ-CuAl₂(101)", "about": "Part of a network of reactions for the thermal atomic layer deposition of CuAl2 on itself. The slab was cut from the crystal at rev-vdW-DF2's lattice (a = 6.044, c = 4.870 Å), and is 6.3 Å thick, with its lowest 42% of atoms held and Al and Cu outermost. In rev-vdW-DF2 its surface energy is 20% above that of the lowest face that was tried, (001), at chemical potentials midway between those of the film's equilibria with its two neighbouring solids. In rev-vdW-DF2's tests of this slab with Cl, CO and an adatom, a finer k-mesh than the energies' moved an energy of adsorption by up to 0.03 eV (2.5%), a wider cell (where the site was the same) by 0.01 eV (1.1%), and more held layers by 0.11 eV (10.4%), where the percentages are of those energies' mean size. By rev-vdW-DF2's static energies this ending would take up more Al even at the film's Al-poor limit, so a lone fragment here binds to a face that would probably be partly covered. The film is taken to be this form of the crystal, though it may grow in another, or be amorphous.", "method": "Plane-wave PAW DFT in our DFT code. rev-vdW-DF2 made the structures and vibrations, from starts that learned potentials proposed, and r²SCAN+rVV10, optB88-vdW and RPBE are single points on those structures. optB88-vdW is close kin to rev-vdW-DF2, so their agreement shows little, and RPBE has no dispersion, so it binds large fragments too weakly. A star marks what is adsorbed. Each fragment is alone in its cell on a clean face, where a film that grows is crowded and rough. Energies are electronic, with no zero-point energy unless they say so. The slab is Al64Cu32, with its lowest 40 atoms held, in a cell of 1.88 nm² by 25 Å, with a dipole correction. Its k-mesh is 2×2 shifted for structures and 2×2 shifted for energies, which are extrapolated from a Gaussian smearing of 0.2 eV. Each energy had a search for lower electronic states. rev-vdW-DF2's also tested for a magnet, and the other methods have spin only where it found one. Wavenumbers are with the slab held still, so by the reduced mass the stretch of a bond to one of its atoms is too low, by up to about half where that atom is much the lighter. Reactants and products are each at their lowest found, and apart, from runs that aren't among those timed here. For a metal complex that any cycle doses, a whole silane, H2, O2, O3 and N2O, that is only among the forms in which it lands from the gas. Free molecules and solids were relaxed in rev-vdW-DF2 too, in cells and meshes of their own, and each method has one cutoff for them and the slab. Atoms count as bonded within 1.22 times the sum of their covalent radii plus 0.1 Å, and hollows of different stacking aren't told apart.", "search": "The learned potential PET-MAD began 32 scans, and refined the lowest, which it also tried at 24 other places. Another learned potential climbed from 32 copies of the lowest tops. DFT tried 3 of the lowest paths, and a lower one may exist. Moves between sites and conformers are taken to be faster than the step. One calculator jumped between all these structures, which is the likely cause of any warning on its trajectory's energy.", "known_errors": ["Against 15 barriers of small molecules on Ru, Rh, Ir and NiAl, derived from measurements (three are those of functionals that match molecular beams, one of them RPBE), the mean absolute error was 0.41 eV (46% of the mean size) in rev-vdW-DF2, 0.50 (55%) in r²SCAN+rVV10, 0.35 (39%) in optB88-vdW and 0.16 (18%) in RPBE. On average rev-vdW-DF2 put the 7 from the gas 0.56 eV (77%) too low, the 5 splittings on the surface 0.29 eV (31%) too low and the 3 recombinations 0.28 eV (22%) too high. In rev-vdW-DF2, 29 differences between them of over 0.2 eV (0.87 on average) were 58% off, and 86% had the right sign. So rev-vdW-DF2 missed our pass mark (0.2 eV and 25%, with differences under 50% off and 85% right in sign). RPBE met it. Trends between faces are barely tested. No measured case had a halogen, a precursor or a large ligand, or was on Mo or a silicide.", "In all 26 whole reactions that were checked against tabulated enthalpies (of metal halides, carbonyls and RuO₄), all four methods put the way from the gaseous precursor to the film too far uphill, by a mean 1.6 to 1.9 eV a molecule (47% to 57% of the mean size). Their spread doesn't show this error, and how it's shared among the steps is unknown.", "A random 162 steps were searched again on PET-MAD alone, about three times as hard and from another seed. In rev-vdW-DF2 its top was over 0.1 eV lower (about 14% of a typical barrier) in 24, and that much higher in 11. Only 10 of the lower ones were converged saddles that lead to the products, and those were at most 0.5 eV lower.", "As a test of the program alone, VASP made r²SCAN+rVV10 single points on the same structures for 1099 steps of smaller fragments without spin. Its barriers differed from our DFT code's by a mean 0.004 eV (0.6% of their mean size), and by at most 0.03."], "outcome": "In DFT a rough band between a minimum of the reactants and one of the products showed no saddle above both, so the top is the highest minimum on it.", "top_above_the_reactants_eV": {"rev-vdW-DF2": 0.0, "r²SCAN+rVV10": 0.0, "optB88-vdW": 0.0, "RPBE": 0.0, "range": "0.00 eV, of values near zero (0.00 eV without RPBE)"}, "top_above_the_free_molecule_eV": {"rev-vdW-DF2": -4.47, "r²SCAN+rVV10": -4.61, "optB88-vdW": -4.74, "RPBE": -2.16, "range": "2.58 eV, 65% of their mean size (0.27 eV without RPBE)", "signs": "agree"}, "reaction_energy_eV": {"rev-vdW-DF2": -0.45, "r²SCAN+rVV10": -0.52, "optB88-vdW": -0.38, "RPBE": -0.81, "range": "0.43 eV, 80% of their mean size (0.14 eV without RPBE)", "signs": "agree"}, "rates": {"about": "By transition-state theory, at kT/h over the highest in free energy of the top and the two sides, with no tunnelling, diffusion or count of equivalent paths. Where two fragments meet, a constant is per site, and is to be multiplied by both coverages. The adsorbate's atoms vibrate harmonically on a rigid slab, with imaginary modes and those under 50 cm⁻¹ raised to that, which understates the entropy of what is loosely bound.", "°C": [200, 300, 400], "forward": {"rev-vdW-DF2_zero_point_change_to_the_top_eV": 0.0, "rev-vdW-DF2_prefactor_over_the_top_at_300_°C_per_s": "1.2e+13", "log10_rate_constant_per_s": {"rev-vdW-DF2": [13.0, 13.1, 13.1], "r²SCAN+rVV10": [13.0, 13.1, 13.1], "optB88-vdW": [13.0, 13.1, 13.1], "RPBE": [13.0, 13.1, 13.1], "range": [0.0, 0.0, 0.0], "range_without_RPBE": [0.0, 0.0, 0.0]}}, "backward": {"rev-vdW-DF2_zero_point_change_to_the_top_eV": -0.04, "rev-vdW-DF2_prefactor_over_the_top_at_300_°C_per_s": "8.0e+12", "log10_rate_constant_per_s": {"rev-vdW-DF2": [8.4, 9.3, 9.9], "r²SCAN+rVV10": [7.7, 8.7, 9.4], "optB88-vdW": [9.1, 9.9, 10.4], "RPBE": [4.6, 6.1, 7.2], "range": [4.5, 3.8, 3.2], "range_without_RPBE": [1.4, 1.2, 1.0]}}, "from_the_gas": {"about": "Of an ideal gas that is trapped at every collision, and then either leaves or takes this step, on 15 sites a nm².", "collisions_per_site_and_s_at_10_Pa": [5000.0, 4500.0, 4200.0], "log10_chance_per_collision": {"rev-vdW-DF2": [0.0, 0.0, 0.0], "r²SCAN+rVV10": [0.0, 0.0, 0.0], "optB88-vdW": [0.0, 0.0, 0.0], "RPBE": [0.0, 0.0, 0.0], "range": [0.0, 0.0, 0.0], "range_without_RPBE": [0.0, 0.0, 0.0]}}}, "in_rev-vdW-DF2": {"apart": {"Cu(acac)2*": "Cu to 2 Al and 1 Cu; O to 1 Al (×4)", "Cu(acac)*": "Cu to 5 Al and 1 Cu; O to 1 Al (×2)", "acac*": "O to 1 Al (×2)"}, "along_the_path": {"before": {"eV_against_the_top_on_the_structures_mesh": 0.0, "parting_Cu1–C22_Å": 2.37, "bonded": "Cu to 2 Al and 1 Cu; O to 1 Al (×4)"}, "top": {"eV_against_the_top_on_the_structures_mesh": 0.0, "parting_Cu1–C22_Å": 2.37, "bonded": "Cu to 2 Al and 1 Cu; O to 1 Al (×4)"}, "after": {"eV_against_the_top_on_the_structures_mesh": -0.52, "parting_Cu1–C22_Å": 4.95, "bonded": "Cu to 5 Al and 2 Cu; O to 1 Al (×4)"}}, "at_the_top": {"bonds_to_the_slab_Å": {"Cu1–Cu(s)": [2.46], "Cu1–Al(s)": [2.46, 2.47], "O7–Al(s)": [1.86], "O15–Al(s)": [1.96], "O21–Al(s)": [1.89], "O29–Al(s)": [1.87]}, "own_bonds_Å": {"C2–C6": 1.49, "C6–O7": 1.29, "C6–C8": 1.41, "C8–C10": 1.39, "C10–C11": 1.49, "Cu1–O15": 2.14, "C10–O15": 1.32, "C16–C20": 1.49, "C20–O21": 1.29, "Cu1–C22": 2.37, "C20–C22": 1.42, "C22–C24": 1.42, "C24–C25": 1.49, "C24–O29": 1.29}, "bader_charge_e": -2.26, "bader_charges_e": {"Cu1": -0.2, "C2": 0.01, "C6": 0.74, "O7": -1.32, "C8": -0.04, "C10": 0.66, "C11": 0.01, "O15": -1.29, "C16": 0.01, "C20": 0.74, "O21": -1.31, "C22": -0.12, "C24": 0.74, "C25": 0.0, "O29": -1.32}, "work_function_eV": {"clean": 4.58, "with_it": 3.36}, "d_band_centre_of_the_bonded_atoms_when_clean_eV": -3.3, "largest_move_of_a_slab_atom_Å": 0.55, "wavenumbers_cm-1": "44 55 58 64 69 80 84 91 102 122 125 130 139 146 149 158 166 171 182 190 199 220 226 269 273 400 406 434 438 487 503 537 544 582 619 654 658 781 799 921 922 924 932 985 991 995 999 1000 1005 1007 1007 1153 1166 1264 1267 1331 1332 1337 1343 1347 1349 1392 1398 1405 1406 1409 1409 1418 1422 1460 1463 1479 1531 2855 2905 2912 2923 2971 2976 2982 2982 3040 3043 3049 3051 3086 3118", "structure_Å": "Cu1 0.00 0.00 1.09; C2 6.06 -0.56 3.29; H3 6.77 -1.03 2.59; H4 6.41 0.48 3.41; H5 6.08 -1.08 4.25; C6 4.71 -0.56 2.66; O7 4.60 0.11 1.56; C8 3.64 -1.29 3.22; H9 3.84 -1.90 4.10; C10 2.34 -1.24 2.74; C11 1.25 -2.06 3.35; H12 0.36 -1.43 3.56; H13 1.57 -2.56 4.27; H14 0.92 -2.81 2.61; O15 1.99 -0.49 1.72; C16 -3.05 0.84 3.10; H17 -3.63 0.29 2.33; H18 -2.62 0.13 3.82; H19 -3.76 1.51 3.61; C20 -2.00 1.67 2.42; O21 -2.43 2.50 1.53; C22 -0.63 1.56 2.77; H23 -0.38 0.91 3.61; C24 0.29 2.58 2.43; C25 1.61 2.68 3.11; H26 1.75 1.91 3.88; H27 2.41 2.59 2.34; H28 1.72 3.68 3.55; O29 0.03 3.48 1.53; Al(s) 0.84 1.20 -0.90; Cu(s) -1.77 0.74 -0.45; Al(s) -1.45 -1.65 -0.01; Al(s) 3.21 0.14 0.32; Al(s) -1.38 3.49 0.31"}}, "notes": ["Whatever has over nine atoms other than H is in a wider cell than the rest. Each energy is taken against its own cell's clean slab.", "Past the top further bonds part, to give Cu* + 2 acac*, so the path doesn't end at the equation's products, and any backward rate follows only from detailed balance."], "doubts": ["Some of these results are doubtful; see the notes after them."], "notes_on_the_results": {"doubts": ["On PET-MAD the molecule broke as it landed in 44 of 112 tries, so it probably also has a faster way to split than this one."]}, "run_times": ["a search for a fragment's poses with the learned potential PET-MAD (125 atoms): 2,151 s on 16 vCPUs (Intel Xeon).", "a search for a step's saddles with the learned potential PET-MAD (125 atoms): 3,156 s on 16 vCPUs (AMD EPYC).", "rev-vdW-DF2 search for a saddle and its ends in our DFT code, with the learned potential PET-MAD choosing the steps, 2 runs (125 atoms): 716 to 2,238 s each on 16 vCPUs (AMD EPYC).", "rev-vdW-DF2 relaxation of a slab in our DFT code (96 atoms): 142 s on 16 vCPUs (Intel Xeon).", "rev-vdW-DF2 single point on a slab in our DFT code, with a search for lower electronic states, 3 runs (96 to 125 atoms): 40 to 280 s each on 16 vCPUs (AMD EPYC, Intel Xeon).", "r²SCAN+rVV10 single point on a slab in our DFT code, with a search for lower electronic states, 2 runs (96 to 125 atoms): 136 to 146 s each on 16 vCPUs (Intel Xeon).", "optB88-vdW single point on a slab in our DFT code, with a search for lower electronic states, 2 runs (96 to 125 atoms): 31 to 92 s each on 16 vCPUs (AMD EPYC, Intel Xeon).", "RPBE single point on a slab in our DFT code, with a search for lower electronic states, 2 runs (96 to 125 atoms): 27 to 30 s each on 16 vCPUs (AMD EPYC).", "searches for saddles and their ends with a learned potential, and not DFT (125 atoms): 15 s on one shared H100.", "rev-vdW-DF2 force constants of an adsorbate by finite differences in our DFT code, 5 runs (125 atoms): 842 to 3,529 s each on 16 vCPUs (AMD EPYC, Intel Xeon)."]}